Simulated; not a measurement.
{"formula": "Cu", "space_group": "Fm-3m", "property": "Bader charges", "method": {"name": "r²SCAN, with Bader's analysis of the density", "program": "our DFT code", "known_error": "In our tests on over 100 crystals, our DFT code's and VASP's mean charges of an element differed by 0.01 e in the median, and by about 0.3 e at most, in perchlorates, where our DFT code's match a calculation with all the electrons."}, "notes": ["A Bader charge is not an oxidation state: in a salt it's usually smaller, and in an alloy it also counts how the atoms share the space.", "Our own script averages the atoms' charges, and gives any maximum of the density on a bond between two like atoms of a non-metal or metalloid to those atoms.", "Electrons between the atoms, as in an electride, count as an atom's unless the density has a maximum there."], "caution": "The crystal's structure or ground state is in some doubt; see the notes after the results.", "values": {"mean_charges_e": {"Cu": 0.0}, "mean_basin_volumes_Å3": {"Cu": 11.4}}, "structure": {"cell": {"a": 3.577}, "sites": [["Cu", "4a", 0, 0, 0]], "relaxed_in": "r²SCAN", "starting_structure": "a measured one from the Crystallography Open Database"}, "ground_state": {"method": "r²SCAN", "program": "our DFT code", "energy_above_hull_meV_per_atom": 0, "magnetic_order": "none"}, "notes_on_the_results": {"notes": ["The remaining notes are on the crystal's structure and ground state.", "Learned potentials relaxed some other structures of this formula and put them higher, and DFT didn't calculate them, so one may still be lower."]}, "run_times": {"this_property": ["Our DFT code, r²SCAN single point with Bader charges (1 atom, 26×26×26 k-mesh): 3 s on 4 vCPUs (AMD EPYC)."]}}